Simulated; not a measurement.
{"formula": "CsTl5Bi2", "space_group": "Immm", "property": "electric field gradients and quadrupole couplings", "method": {"name": "r²SCAN+rVV10", "program": "dft", "known_error": "In our tests on 74 crystals, 83 quadrupole couplings of various elements lay typically 10% from the measured ones, and within 25% four times in five, though small ones can be far off."}, "notes": ["The gradients are for atoms at rest. Vzz is the tensor's principal value of largest size. A coupling is the size of eQVzz/h, for the isotope's tabulated quadrupole moment Q (Stone, IAEA, INDC(NDS)-0833, 2021, and for Bi arXiv:2503.19488). A site's number counts its element's sites in the structure's order. The gradients are calculated with harder PAW data than usual, which can change the gradients at elements other than Bi by about a tenth.", "Spin–orbit coupling is left out, which can move the gradients at and beside Tl and Bi. In our tests it moved some heavy elements' by next to nothing, and Bi's in Bi₂Se₃ by over half."], "caution": "Some of these results are doubtful; see the notes after them.", "values": {"sites": {"Cs": {"Vzz_1e21_V_per_m2": -5.27, "asymmetry": 0.3, "isotope": "133Cs", "quadrupole_coupling_size_MHz": 0.437, "highest_NQR_line_MHz": 0.093}, "Tl1": {"Vzz_1e21_V_per_m2": 5.21, "asymmetry": 0.07}, "Tl2": {"Vzz_1e21_V_per_m2": -5.87, "asymmetry": 0.87}, "Bi": {"Vzz_1e21_V_per_m2": 19.2, "asymmetry": 0.82, "Vzz_axis": "along b", "isotope": "209Bi", "quadrupole_coupling_size_MHz": 196, "highest_NQR_line_MHz": 30.8}}}, "structure": {"cell": {"a": 4.491, "b": 9.235, "c": 13.772}, "sites": [["Cs", "2a", 0, 0, 0], ["Tl", "2d", 0.5, 0, 0.5], ["Tl", "8l", 0, 0.1922, 0.3606], ["Bi", "4j", 0.5, 0, 0.2479]], "relaxed_in": "r²SCAN+rVV10", "starting_structure": "a calculated one from the Alexandria database"}, "ground_state": {"method": "r²SCAN+rVV10", "program": "dft", "energy_above_hull_meV_per_atom": 51, "magnetic_order": "none"}, "notes_on_the_results": {"notes": ["By Löwdin's projections, Bi's p orbital along the axis of Vzz holds 1.02 electrons, and the two across it 1.10 each on average. These counts move charge from anions to cations, so they compare only between sites with like neighbours, and to about 0.03 electron. In our tests an imbalance of under 0.2 electron followed the gradient poorly.", "At Cs, Tl1 and Tl2, a coarser mesh of k-points may change the gradient by up to a quarter, or by 0.04 × 10²¹ V/m² where it is small.", "Where the asymmetry is near 1, Vzz's sign and axis say little."]}, "run_times": {"this_property": ["r²SCAN+rVV10 single point with electric field gradients, 2 runs (8 atoms, 800 eV cutoff): 49 s (675 k-points) and 2.5 min (1,296 k-points) on 16 vCPUs (Intel Xeon).", "r²SCAN+rVV10 single point (8 atoms, 324 k-points): 16 s on 16 vCPUs (Intel Xeon).", "Together these used 57 vCPU-minutes."]}}